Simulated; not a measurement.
{"material": "amorphous Ge₃₇Se₆₃", "family": "selector and phase-change alloys", "design": {"base": "Se", "second": "Ge", "second_percent": 37, "third": null, "third_percent": 0, "fourth": null, "fourth_percent": 0}, "nominal_atomic_percent": {"Ge": 37.0, "Se": 63.0}, "method": "One cell of this glass, which learned potentials quenched from the melt and DFT then relaxed. One cell's values scatter about the glass's. The melts were cooled under a load, which was chosen to bring six trial glasses near their measured densities. So fast a quench leaves more disorder than a real glass has, and the composition may really crystallise or unmix. VASP then calculated the cells in r²SCAN+rVV10 at one k-point, without spin. A cell counts as relaxed if no force is over 0.15 eV/Å. A learned potential proposes how the ions follow a strain or a field, and directions in which it slides are pinned. That can leave one cell's modulus a fifth too high. The moduli are Voigt's averages, an upper bound. Neighbours are counted within 0.4 Å of the sum of their covalent radii but not across four-membered rings, and their means are over the atoms. The mean bond length averages each kind of bond's median. The formation energy is from the elements' crystals and molecules, whose runs had their own cutoff and k-meshes, with no correction. The electrons' responses are plain r²SCAN's. The spectrum is of independent electrons on a finer mesh, with the empty bands raised by HSE06's shift. Tauc's line is fitted where α is 100,000 to 400,000 per cm. The index is at 1550 nm, from that spectrum alone. The index leaves out the defects' absorption, below the Tauc gap or under 0.25 eV in r²SCAN. A nearly gapless cell's index can be a fifth from the others'.", "check_against_measurements": {"summary": "Against measurements on chalcogenide films and glasses, this method's mean error, and its root-mean-square error in a change, were: density 3% low and 4% (32 cases, and 1 with no value); Young's modulus 14% low and 20% (32 cases); index 7% high and 11% (18 cases); dielectric constant κ 4% high and 24% (8 cases, and 2 with no value); Tauc gap 22% low and 29% (27 cases). Over amorphous materials of all sorts, they were 1% high and 2% for 50 bond lengths, and 1% high and 13% for 53 coordination numbers. Between like materials the Tauc gap did no better than predicting no change. There were too few cases to judge dielectric constant κ. No formation energy or thermal conductivity was compared.", "properties": {"density": {"bar": "met", "least_change_taken_as_resolved": "10%"}, "Young's modulus": {"bar": "missed, with an error in a change of 20%, against a bar of 13% and 44% for predicting no change", "least_change_taken_as_resolved": "22%"}, "refractive index": {"bar": "missed, with an error in a change of 11%, against a bar of 3.5% and 22% for predicting no change", "least_change_taken_as_resolved": "13%"}, "mean bond length": {"bar": "missed, with an error in a change of 2.7% among films, against a bar of 2% and 22% for predicting no change", "least_change_taken_as_resolved": "4%"}, "mean coordination number": {"bar": "missed, with an error in a change of 13% (15% among films), against a bar of 10% and 69% for predicting no change", "least_change_taken_as_resolved": "17%"}}, "failed": {"Tauc gap, between like materials": "an error in a change of 29%, against a bar of 9% and 24% for predicting no change"}}, "atoms_in_the_cell": {"Ge": 37, "Se": 63}, "density_g_per_cm3": 4.168, "youngs_modulus_gpa": 16.337, "mean_coordination": 2.7, "mean_bond_length_angstrom": 2.391, "formation_energy_ev_per_atom": -0.197, "static_dielectric_constant": 10.122, "refractive_index": 2.552, "tauc_gap_ev": 1.424, "bulk_modulus_gpa": 13.468, "shear_modulus_gpa": 6.294, "electronic_dielectric_constant": 6.28, "hse06_gap_between_levels_at_gamma_ev": 1.699, "failures": [], "structure_from_the_learned_potential": {"cubic_cell_side_angstrom": 14.366, "positions_angstrom": {"Ge": [[4.42, 10.088, 2.451], [0.131, 5.631, 0.853], [4.373, 5.563, 7.226], [1.755, 5.996, 8.659], [13.306, 2.627, 2.484], [8.084, 4.725, 3.713], [0.689, 11.801, 5.302], [4.155, 12.947, 10.085], [8.131, 13.049, 7.066], [10.424, 9.553, 13.199], [10.164, 7.612, 10.238], [0.628, 14.118, 7.939], [7.3, 1.213, 4.972], [6.695, 10.309, 12.405], [7.6, 5.87, 7.371], [1.121, 4.724, 11.888], [10.098, 0.859, 11.217], [1.15, 1.254, 4.927], [9.538, 2.712, 1.91], [11.293, 5.961, 8.1], [6.05, 3.136, 1.135], [6.82, 1.448, 9.43], [4.03, 14.313, 6.867], [7.685, 9.348, 2.456], [3.63, 4.91, 13.511], [13.97, 7.813, 6.606], [8.922, 4.315, 10.412], [2.502, 2.733, 1.915], [9.143, 11.631, 10.346], [13.507, 0.18, 9.901], [1.222, 12.325, 12.148], [13.14, 9.44, 4.174], [12.993, 13.775, 12.828], [5.535, 8.76, 5.023], [6.169, 12.149, 4.6], [3.801, 10.384, 13.391], [12.152, 8.396, 1.022]], "Se": [[2.526, 14.12, 11.527], [5.842, 3.986, 3.341], [9.896, 7.892, 7.907], [8.33, 6.495, 11.239], [10.233, 3.121, 11.989], [2.168, 5.332, 6.417], [13.368, 13.251, 6.56], [2.565, 5.152, 1.351], [6.29, 11.331, 1.818], [8.533, 10.801, 13.82], [13.574, 11.512, 3.262], [13.167, 1.527, 4.552], [5.956, 4.026, 6.553], [11.334, 8.212, 3.206], [0.67, 7.993, 4.507], [12.052, 6.195, 10.318], [5.254, 7.822, 7.152], [12.9, 5.642, 6.439], [13.462, 12.26, 10.905], [13.4, 4.967, 2.82], [7.205, 10.064, 10.165], [10.661, 7.299, 13.878], [8.494, 6.523, 5.097], [2.116, 10.189, 11.719], [9.341, 2.684, 4.384], [7.581, 10.005, 4.971], [9.236, 5.039, 1.652], [9.746, 4.11, 8.12], [12.007, 10.621, 0.183], [2.468, 6.663, 12.391], [11.004, 9.742, 10.888], [6.677, 3.651, 10.239], [1.544, 1.81, 7.232], [0.821, 8.165, 8.621], [2.512, 12.599, 8.032], [5.884, 12.32, 7.257], [11.25, 0.423, 9.17], [7.807, 1.538, 0.827], [8.649, 13.44, 4.742], [0.607, 1.692, 1.065], [4.281, 1.571, 0.878], [4.512, 1.04, 9.238], [0.356, 4.356, 9.689], [0.121, 7.981, 0.75], [13.71, 1.471, 11.904], [5.962, 4.942, 13.881], [2.703, 3.047, 12.449], [2.577, 10.462, 1.062], [5.27, 12.185, 12.9], [7.826, 0.012, 11.028], [2.595, 3.019, 4.214], [13.565, 4.65, 13.291], [11.528, 1.802, 1.099], [12.522, 9.656, 6.455], [9.673, 11.538, 7.882], [0.257, 12.816, 14.282], [8.239, 1.109, 7.462], [10.638, 13.745, 13.047], [5.404, 7.848, 2.752], [3.948, 5.821, 9.546], [2.132, 13.637, 4.231], [3.818, 10.435, 4.724], [5.298, 8.558, 13.272]]}}, "structure_relaxed_by_dft": {"cubic_cell_side_angstrom": 14.507, "positions_angstrom": {"Ge": [[4.082, 9.813, 2.055], [0.274, 5.607, 0.841], [4.537, 5.704, 7.311], [1.892, 6.012, 8.747], [13.749, 2.293, 2.037], [8.113, 4.859, 3.993], [0.765, 11.82, 5.382], [3.956, 13.051, 10.298], [7.878, 13.165, 7.087], [10.447, 9.573, 13.425], [10.327, 7.594, 10.452], [0.44, 14.312, 7.923], [7.213, 1.309, 5.026], [6.609, 10.501, 12.602], [7.731, 5.987, 7.625], [1.38, 4.769, 11.994], [10.154, 0.786, 11.118], [1.204, 1.116, 4.834], [9.939, 3.106, 2.089], [11.446, 5.929, 8.29], [6.349, 3.43, 1.297], [6.765, 1.416, 9.559], [4.068, 14.339, 6.998], [7.744, 9.366, 2.629], [3.852, 5.127, 13.703], [14.122, 7.752, 6.725], [8.988, 4.261, 10.564], [2.762, 2.799, 1.866], [8.987, 11.69, 10.462], [13.475, 14.501, 9.903], [0.877, 12.632, 12.116], [13.406, 9.333, 4.194], [12.906, 0.221, 13.424], [5.542, 8.786, 4.957], [5.806, 12.063, 4.322], [3.676, 11.124, 13.631], [12.342, 8.371, 1.042]], "Se": [[2.362, 14.376, 11.671], [5.901, 4.042, 3.55], [10.157, 7.939, 8.109], [8.475, 6.46, 11.415], [10.321, 2.998, 12.036], [2.336, 5.303, 6.522], [13.482, 13.326, 6.39], [2.69, 5.261, 1.402], [6.194, 11.22, 1.903], [8.499, 10.734, 14.075], [13.935, 11.364, 3.231], [13.447, 1.12, 4.064], [6.122, 4.122, 6.742], [11.603, 8.081, 3.246], [0.737, 7.827, 4.647], [12.223, 6.175, 10.515], [5.338, 7.957, 7.166], [13.038, 5.585, 6.615], [13.614, 12.224, 10.587], [13.604, 4.628, 2.618], [7.101, 10.044, 10.376], [10.855, 7.287, 14.016], [8.738, 6.563, 5.457], [2.102, 10.621, 11.921], [9.255, 2.816, 4.655], [7.446, 10.221, 5.116], [9.062, 5.449, 1.928], [9.789, 4.151, 8.269], [12.075, 10.606, 0.27], [2.598, 6.785, 12.529], [10.955, 9.792, 11.085], [6.719, 3.615, 10.436], [1.256, 1.871, 7.11], [0.867, 8.15, 8.704], [2.353, 12.827, 8.145], [5.68, 12.393, 7.48], [11.283, 0.429, 9.047], [8.128, 1.986, 0.852], [8.515, 13.63, 4.842], [1.122, 1.566, 0.79], [4.643, 1.813, 0.875], [4.469, 1.013, 9.462], [0.532, 4.368, 9.822], [0.197, 7.971, 0.786], [13.802, 1.56, 11.675], [6.115, 5.355, 14.276], [3.083, 3.211, 12.583], [2.691, 11.766, 1.104], [5.452, 12.591, 12.935], [7.88, 14.455, 11.062], [2.628, 2.933, 4.189], [13.968, 4.578, 13.388], [11.955, 1.604, 0.633], [12.682, 9.593, 6.469], [9.46, 11.711, 8.006], [14.403, 13.095, 14.255], [8.093, 1.067, 7.577], [10.801, 13.765, 12.8], [5.947, 7.542, 3.039], [4.078, 5.928, 9.649], [2.298, 13.619, 4.353], [3.759, 10.338, 4.609], [4.979, 9.071, 13.62]]}}, "run_times": ["melt and quench on a learned NEP in LAMMPS, and an anneal on PET-MAD-S 1.6, 6 runs (100 atoms): 695 to 2,226 s each on 4 vCPUs (AMD EPYC, Intel Xeon).", "r²SCAN+rVV10 relaxation in VASP, 6 runs (100 atoms): 314 to 1,450 s each on 16 vCPUs (AMD EPYC, Intel Xeon).", "r²SCAN response to a field in VASP, 4 runs (100 atoms): 1,008 to 1,135 s each on 16 vCPUs (Intel Xeon).", "r²SCAN+rVV10 force constants in VASP, 4 runs (100 atoms): 441 to 494 s each on 16 vCPUs (AMD EPYC, Intel Xeon).", "r²SCAN+rVV10 elastic constants in VASP, 6 runs (100 atoms): 695 to 1,020 s each on 16 vCPUs (AMD EPYC, Intel Xeon).", "HSE06 levels in VASP, 4 runs (100 atoms): 159 to 249 s each on 16 vCPUs (AMD EPYC, Intel Xeon).", "r²SCAN optical spectrum in VASP, 4 runs (100 atoms): 367 to 663 s each on 16 vCPUs (AMD EPYC, Intel Xeon)."]}